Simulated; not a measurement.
{"series": "The ions of Rh(CO)3X, in the gas", "what_changes": "the ligand X", "about": "These values are gathered from the members' own records, and the series may have further members that aren't given here. A pair of members is compared in the methods that have both. The methods disagree on it if two put it in opposite orders, each by more than any stated margin, and it's otherwise too close to tell if one is within that margin. Signs are counted likewise. A percentage is null where the mean size is within the margin. Agreement between methods doesn't show that they're right.", "quantities": [{"quantity": "the vertical ionisation energy, in eV", "methods_and_checks": ["Single points in PySCF, in a triple-zeta basis with diffuse functions (quadruple zeta for CCSD(T)), on ωB97X-D3(BJ) structures, with a shared spin–orbit shift and, unless the value is vertical, zero-point energy. A member may never have been made. The check that follows covers only the members that are marked as within it. On 24 measured vertical ionisation energies of transition metals' compounds (d⁰ and d¹⁰ halides and oxides, metallocenes and two carbonyls), ωB97M-V is off by a mean of 0.22 eV (2.3%), which passes the limit of 5% that was set beforehand, as do its trends."], "members": [{"member": "Rh(allyl)(CO)3 (X = allyl, allyl)", "ωB97M-V": 7.93, "PBE0-D3(BJ)": 8.0, "r²SCAN-D4": 8.08, "B2GP-PLYP-D3(BJ)": 8.31}, {"member": "RhH(CO)3 (X = H)", "ωB97M-V": 8.47, "PBE0-D3(BJ)": 8.56, "r²SCAN-D4": 8.69, "B2GP-PLYP-D3(BJ)": 8.78, "CCSD(T)": 8.6}, {"member": "RhMe(CO)3 (X = Me)", "ωB97M-V": 8.34, "PBE0-D3(BJ)": 8.4, "r²SCAN-D4": 8.5, "B2GP-PLYP-D3(BJ)": 8.65, "CCSD(T)": 8.49}, {"member": "Rh(SiH3)(CO)3 (X = SiH3, silyl)", "ωB97M-V": 8.52, "PBE0-D3(BJ)": 8.59, "r²SCAN-D4": 8.7, "B2GP-PLYP-D3(BJ)": 8.84, "CCSD(T)": 8.68}, {"member": "RhF(CO)3 (X = F)", "ωB97M-V": 9.2, "PBE0-D3(BJ)": 9.25, "r²SCAN-D4": 9.32, "B2GP-PLYP-D3(BJ)": 9.48, "CCSD(T)": 9.33}, {"member": "RhCl(CO)3 (X = Cl)", "ωB97M-V": 9.21, "PBE0-D3(BJ)": 9.24, "r²SCAN-D4": 9.29, "B2GP-PLYP-D3(BJ)": 9.46, "CCSD(T)": 9.33}, {"member": "RhBr(CO)3 (X = Br)", "ωB97M-V": 9.12, "PBE0-D3(BJ)": 9.13, "r²SCAN-D4": 9.11, "B2GP-PLYP-D3(BJ)": 9.35, "CCSD(T)": 9.23}, {"member": "RhI(CO)3 (X = I)", "ωB97M-V": 8.58, "PBE0-D3(BJ)": 8.62, "r²SCAN-D4": 8.63, "B2GP-PLYP-D3(BJ)": 8.67, "CCSD(T)": 8.61}], "agreement": {"margin": 0.05, "all methods": {"on_each_member's_sign": {"agree": 8, "disagree": 0}, "on_each_pair's_order": {"agree": 23, "disagree": 2, "too_close_to_tell": 3}}, "PBE0-D3(BJ) against ωB97M-V": {"on_each_member's_sign": {"agree": 8, "disagree": 0}, "on_each_pair's_order": {"agree": 25, "disagree": 0, "too_close_to_tell": 3}, "mean_difference": 0.0525, "mean_absolute_difference_as_percent_of_the_mean_size": 0.6, "mean_absolute_difference_in_changes_between_members_as_percent_of_their_mean_size": 5.6}, "r²SCAN-D4 against ωB97M-V": {"on_each_member's_sign": {"agree": 8, "disagree": 0}, "on_each_pair's_order": {"agree": 24, "disagree": 2, "too_close_to_tell": 2}, "mean_difference": 0.119, "mean_absolute_difference_as_percent_of_the_mean_size": 1.4, "mean_absolute_difference_in_changes_between_members_as_percent_of_their_mean_size": 16.6}, "B2GP-PLYP-D3(BJ) against ωB97M-V": {"on_each_member's_sign": {"agree": 8, "disagree": 0}, "on_each_pair's_order": {"agree": 23, "disagree": 2, "too_close_to_tell": 3}, "mean_difference": 0.271, "mean_absolute_difference_as_percent_of_the_mean_size": 3.1, "mean_absolute_difference_in_changes_between_members_as_percent_of_their_mean_size": 17.6}, "CCSD(T) against ωB97M-V": {"on_each_member's_sign": {"agree": 7, "disagree": 0}, "on_each_pair's_order": {"agree": 17, "disagree": 1, "too_close_to_tell": 3}, "mean_difference": 0.119, "mean_absolute_difference_as_percent_of_the_mean_size": 1.4, "mean_absolute_difference_in_changes_between_members_as_percent_of_their_mean_size": 10.3}}}, {"quantity": "the adiabatic ionisation energy, in eV", "methods_and_checks": ["Single points in PySCF, in a triple-zeta basis with diffuse functions (quadruple zeta for CCSD(T)), on ωB97X-D3(BJ) structures, with a shared spin–orbit shift and, unless the value is vertical, zero-point energy. A member may never have been made. Each ion has the lowest form that any start reached. Other isomers weren't searched for, and may lie lower. The check that follows covers only the members that are marked as within it. On 23 measured adiabatic ionisation energies of transition metals' compounds (small oxides, carbonyls, Cp compounds and three monofluorides), ωB97M-V is off by a mean of 0.22 eV (2.9%), which passes the limit of 5% that was set beforehand, as do its trends."], "members": [{"member": "Rh(allyl)(CO)3 (X = allyl, allyl)", "ωB97M-V": 7.28, "PBE0-D3(BJ)": 7.44, "r²SCAN-D4": 7.59, "B2GP-PLYP-D3(BJ)": 7.77}, {"member": "RhH(CO)3 (X = H)", "ωB97M-V": 8.19, "PBE0-D3(BJ)": 8.42, "r²SCAN-D4": 8.63, "B2GP-PLYP-D3(BJ)": 8.63, "CCSD(T)": 8.42}, {"member": "RhMe(CO)3 (X = Me)", "ωB97M-V": 8.05, "PBE0-D3(BJ)": 8.25, "r²SCAN-D4": 8.42, "B2GP-PLYP-D3(BJ)": 8.49, "CCSD(T)": 8.29}, {"member": "Rh(SiH3)(CO)3 (X = SiH3, silyl)", "ωB97M-V": 8.07, "PBE0-D3(BJ)": 8.21, "r²SCAN-D4": 8.28, "B2GP-PLYP-D3(BJ)": 8.31, "CCSD(T)": 8.19}, {"member": "RhF(CO)3 (X = F)", "ωB97M-V": 8.91, "PBE0-D3(BJ)": 9.08, "r²SCAN-D4": 9.24, "B2GP-PLYP-D3(BJ)": 9.34, "CCSD(T)": 9.16}, {"member": "RhCl(CO)3 (X = Cl)", "ωB97M-V": 8.93, "PBE0-D3(BJ)": 9.08, "r²SCAN-D4": 9.23, "B2GP-PLYP-D3(BJ)": 9.33, "CCSD(T)": 9.16}, {"member": "RhBr(CO)3 (X = Br)", "ωB97M-V": 8.85, "PBE0-D3(BJ)": 8.92, "r²SCAN-D4": 8.97, "B2GP-PLYP-D3(BJ)": 9.25, "CCSD(T)": 9.02}, {"member": "RhI(CO)3 (X = I)", "note": "In B2GP-PLYP-D3(BJ) the adiabatic ionisation energy is above the vertical one, by up to 0.10 eV in electronic energy, which a method's own lowest structures and states couldn't give. These are single points on ωB97X-D3(BJ)'s, so at least one of the two values is poor there.", "ωB97M-V": 8.58, "PBE0-D3(BJ)": 8.6, "r²SCAN-D4": 8.62, "B2GP-PLYP-D3(BJ)": 8.91, "CCSD(T)": 8.64}], "agreement": {"margin": 0.05, "all methods": {"on_each_member's_sign": {"agree": 8, "disagree": 0}, "on_each_pair's_order": {"agree": 25, "disagree": 0, "too_close_to_tell": 3}}, "PBE0-D3(BJ) against ωB97M-V": {"on_each_member's_sign": {"agree": 8, "disagree": 0}, "on_each_pair's_order": {"agree": 26, "disagree": 0, "too_close_to_tell": 2}, "mean_difference": 0.143, "mean_absolute_difference_as_percent_of_the_mean_size": 1.7, "mean_absolute_difference_in_changes_between_members_as_percent_of_their_mean_size": 11.9}, "r²SCAN-D4 against ωB97M-V": {"on_each_member's_sign": {"agree": 8, "disagree": 0}, "on_each_pair's_order": {"agree": 25, "disagree": 0, "too_close_to_tell": 3}, "mean_difference": 0.265, "mean_absolute_difference_as_percent_of_the_mean_size": 3.2, "mean_absolute_difference_in_changes_between_members_as_percent_of_their_mean_size": 23.8}, "B2GP-PLYP-D3(BJ) against ωB97M-V": {"on_each_member's_sign": {"agree": 8, "disagree": 0}, "on_each_pair's_order": {"agree": 26, "disagree": 0, "too_close_to_tell": 2}, "mean_difference": 0.396, "mean_absolute_difference_as_percent_of_the_mean_size": 4.7, "mean_absolute_difference_in_changes_between_members_as_percent_of_their_mean_size": 13.2}, "CCSD(T) against ωB97M-V": {"on_each_member's_sign": {"agree": 7, "disagree": 0}, "on_each_pair's_order": {"agree": 19, "disagree": 0, "too_close_to_tell": 2}, "mean_difference": 0.186, "mean_absolute_difference_as_percent_of_the_mean_size": 2.2, "mean_absolute_difference_in_changes_between_members_as_percent_of_their_mean_size": 17.5}}}, {"quantity": "the adiabatic electron affinity, in eV", "methods_and_checks": ["Single points in PySCF, in a triple-zeta basis with diffuse functions (quadruple zeta for CCSD(T)), on ωB97X-D3(BJ) structures, with a shared spin–orbit shift and, unless the value is vertical, zero-point energy. A member may never have been made. Each ion has the lowest form that any start reached. Other isomers weren't searched for, and may lie lower. The check that follows covers only the members that are marked as within it. On 36 measured adiabatic electron affinities of transition metals' compounds (mostly oxides and carbonyls, with only two halides), ωB97M-V is off by a mean of 0.20 eV (9.8%), which passes the limit of 12% that was set beforehand, as do its trends."], "members": [{"member": "Rh(allyl)(CO)3 (X = allyl, allyl)", "note": "Rh(allyl)(CO)3⁻ has 1 stretched or broken Rh–C bond (3.36 Å). So this value isn't comparable with an intact ion's.", "ωB97M-V": 0.54, "PBE0-D3(BJ)": 0.81, "r²SCAN-D4": 1.04, "B2GP-PLYP-D3(BJ)": 0.71}, {"member": "RhH(CO)3 (X = H)", "ωB97M-V": 1.0, "PBE0-D3(BJ)": 1.25, "r²SCAN-D4": 1.54, "B2GP-PLYP-D3(BJ)": 1.38, "CCSD(T)": 1.15}, {"member": "RhMe(CO)3 (X = Me)", "ωB97M-V": 0.84, "PBE0-D3(BJ)": 1.1, "r²SCAN-D4": 1.27, "B2GP-PLYP-D3(BJ)": 1.0, "CCSD(T)": 0.93}, {"member": "Rh(SiH3)(CO)3 (X = SiH3, silyl)", "ωB97M-V": 1.47, "PBE0-D3(BJ)": 1.68, "r²SCAN-D4": 1.94, "B2GP-PLYP-D3(BJ)": 1.84, "CCSD(T)": 1.61}, {"member": "RhF(CO)3 (X = F)", "ωB97M-V": 1.18, "PBE0-D3(BJ)": 1.41, "r²SCAN-D4": 1.63, "B2GP-PLYP-D3(BJ)": 1.45, "CCSD(T)": 1.25}, {"member": "RhCl(CO)3 (X = Cl)", "ωB97M-V": 1.45, "PBE0-D3(BJ)": 1.64, "r²SCAN-D4": 1.85, "B2GP-PLYP-D3(BJ)": 1.72, "CCSD(T)": 1.51}, {"member": "RhBr(CO)3 (X = Br)", "ωB97M-V": 1.52, "PBE0-D3(BJ)": 1.7, "r²SCAN-D4": 1.91, "B2GP-PLYP-D3(BJ)": 1.78, "CCSD(T)": 1.58}, {"member": "RhI(CO)3 (X = I)", "ωB97M-V": 1.63, "PBE0-D3(BJ)": 1.8, "r²SCAN-D4": 2.0, "B2GP-PLYP-D3(BJ)": 1.86, "CCSD(T)": 1.68}], "agreement": {"margin": 0.05, "all methods": {"on_each_member's_sign": {"agree": 8, "disagree": 0}, "on_each_pair's_order": {"agree": 25, "disagree": 0, "too_close_to_tell": 3}}, "PBE0-D3(BJ) against ωB97M-V": {"on_each_member's_sign": {"agree": 8, "disagree": 0}, "on_each_pair's_order": {"agree": 26, "disagree": 0, "too_close_to_tell": 2}, "mean_difference": 0.22, "mean_absolute_difference_as_percent_of_the_mean_size": 18.3, "mean_absolute_difference_in_changes_between_members_as_percent_of_their_mean_size": 10.2}, "r²SCAN-D4 against ωB97M-V": {"on_each_member's_sign": {"agree": 8, "disagree": 0}, "on_each_pair's_order": {"agree": 26, "disagree": 0, "too_close_to_tell": 2}, "mean_difference": 0.444, "mean_absolute_difference_as_percent_of_the_mean_size": 36.9, "mean_absolute_difference_in_changes_between_members_as_percent_of_their_mean_size": 15.5}, "B2GP-PLYP-D3(BJ) against ωB97M-V": {"on_each_member's_sign": {"agree": 8, "disagree": 0}, "on_each_pair's_order": {"agree": 25, "disagree": 0, "too_close_to_tell": 3}, "mean_difference": 0.264, "mean_absolute_difference_as_percent_of_the_mean_size": 21.9, "mean_absolute_difference_in_changes_between_members_as_percent_of_their_mean_size": 21.0}, "CCSD(T) against ωB97M-V": {"on_each_member's_sign": {"agree": 7, "disagree": 0}, "on_each_pair's_order": {"agree": 19, "disagree": 0, "too_close_to_tell": 2}, "mean_difference": 0.0886, "mean_absolute_difference_as_percent_of_the_mean_size": 6.8, "mean_absolute_difference_in_changes_between_members_as_percent_of_their_mean_size": 13.2}}}, {"quantity": "the peak of the total cross section for ionisation by electrons, in Å²", "methods_and_checks": ["The binary-encounter-Bethe (BEB) model, on PySCF's Hartree–Fock orbitals with its threshold moved to DFT's ionisation energy, or on G₀W₀'s levels from ωB97X-D3(BJ). Both have core potentials beyond Ne. On 1 measured peak cross section of a transition metal's compound, BEB on Hartree–Fock's levels is off by 0.30 Å² (2.0%), but that is too few to judge."], "members": [{"member": "Rh(allyl)(CO)3 (X = allyl, allyl)", "BEB on Hartree–Fock's levels": 19.8, "BEB on G₀W₀'s levels": 23.4}, {"member": "RhH(CO)3 (X = H)", "BEB on Hartree–Fock's levels": 13.2, "BEB on G₀W₀'s levels": 15.6}, {"member": "RhMe(CO)3 (X = Me)", "BEB on Hartree–Fock's levels": 15.8, "BEB on G₀W₀'s levels": 18.7}, {"member": "Rh(SiH3)(CO)3 (X = SiH3, silyl)", "BEB on Hartree–Fock's levels": 16.8, "BEB on G₀W₀'s levels": 19.6}, {"member": "RhF(CO)3 (X = F)", "BEB on Hartree–Fock's levels": 13.1, "BEB on G₀W₀'s levels": 15.8}, {"member": "RhCl(CO)3 (X = Cl)", "BEB on Hartree–Fock's levels": 15.5, "BEB on G₀W₀'s levels": 18.2}, {"member": "RhBr(CO)3 (X = Br)", "BEB on Hartree–Fock's levels": 16.3, "BEB on G₀W₀'s levels": 19.0}, {"member": "RhI(CO)3 (X = I)", "BEB on Hartree–Fock's levels": 17.4, "BEB on G₀W₀'s levels": 20.1}], "agreement": {"BEB on G₀W₀'s levels against BEB on Hartree–Fock's levels": {"on_each_member's_sign": {"agree": 8, "disagree": 0}, "on_each_pair's_order": {"agree": 27, "disagree": 1}, "mean_difference": 2.81, "mean_absolute_difference_as_percent_of_the_mean_size": 17.6, "mean_absolute_difference_in_changes_between_members_as_percent_of_their_mean_size": 13.4}}}, {"quantity": "the mean static electronic polarisability, in Å³", "methods_and_checks": ["ωB97M-V without its VV10 term, in PySCF, with all electrons in x2c-TZVPPall and diffuse functions. The polarisability is the electronic part alone, from the dipole in small static fields. The check that follows covers only the members that are marked as within it. On 16 measured polarisabilities (of hydrides, halides, three metallocenes and OsO4), ωB97M-V is off by a mean of 0.31 Å³ (3.6%), which passes the limit of 6% that was set beforehand, as do its trends."], "members": [{"member": "Rh(allyl)(CO)3 (X = allyl, allyl)", "ωB97M-V": 17.2}, {"member": "RhH(CO)3 (X = H)", "ωB97M-V": 12.2}, {"member": "RhMe(CO)3 (X = Me)", "ωB97M-V": 14.1}, {"member": "Rh(SiH3)(CO)3 (X = SiH3, silyl)", "ωB97M-V": 16.6}, {"member": "RhF(CO)3 (X = F)", "ωB97M-V": 11.5}, {"member": "RhCl(CO)3 (X = Cl)", "ωB97M-V": 13.8}, {"member": "RhBr(CO)3 (X = Br)", "ωB97M-V": 15.1}, {"member": "RhI(CO)3 (X = I)", "ωB97M-V": 17.3}]}]}